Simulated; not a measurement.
{"formula": "BaSiTeO6", "space_group": "P312", "property": "orbital make-up of the electronic states", "method": {"name": "r²SCAN, with Löwdin's projections of the states", "program": "our DFT code", "known_error": "In our tests on 61 crystals, our DFT code and VASP agreed within 0.05 eV on a centre and 1 point on a share nine times in ten, but another choice of orbitals often changes a share by 10 to 60% of itself, and typically moves a centre by 0.1 eV, or by 0.3 for an early metal's d and 0.7 for a metal's p."}, "notes": ["Our DFT code projects the states on free atoms' orbitals, made orthogonal by Löwdin's method, and our own script averages over energy, so counts and shares are approximate.", "A shell's centre is the mean energy of the middle 80% of its filled states, over all its element's atoms, and its marks are the means around their 10% and 90% points. Its count includes its share of the bonds, so a formally empty shell has one too.", "What a shell has below the lowest energy that is counted, as in the 2s bands of N, O and F, is left out, so its count can be short.", "Energies are from the valence-band top, and states are counted down to −12 eV, or −17 for Ba 5p and Te 5s. A shell may have gaps between its marks, so its centre is a mean and needn't be a level. Weight in a distant band can pull a mark far out, and the centre too.", "The shares of the highest filled and the lowest empty state are means over any states that are degenerate with them. Those within 0.3 eV can differ, since a flatter band nearby can outweigh that state.", "The rest of the states lies in shells that aren't named, such as most elements' outer s, or in no orbital, as between the atoms. At the lowest empty state it is so large that the named shells are a poor description. Most metals' empty p shells aren't projected on, so their neighbours' counts and shares take in part of that weight.", "The empty d shell of Ba is projected on for the shares, and not for the counts.", "The d shell of Ba is wide enough to take in part of the neighbours' states, so its weight in the filled states can be too high.", "These states are calculated without spin–orbit coupling, which would split Ba 5p and Te 5p.", "The remaining notes are on the crystal's structure and ground state.", "The gap in r²SCAN is typically 20 to 30% too narrow, by our tests."], "structure": {"cell": {"a": 4.98, "c": 5.849}, "sites": [["Ba", "1a", 0, 0, 0], ["Si", "1d", "1/3", "2/3", 0.5], ["Te", "1f", "2/3", "1/3", 0.5], ["O", "6l", 0.0185, 0.3964, 0.6794]], "relaxed_in": "r²SCAN", "starting_structure": "a calculated one, made by putting other elements into a structure from the Materials Project or the Crystallography Open Database and relaxing it with the learned potential PET-OMat"}, "values": {"filled_shells": {"Ba 5p": {"electrons_per_atom": 5.9, "centre_eV": -9.62, "lower_mark_eV": -9.9, "upper_mark_eV": -8.0}, "Si 3p": {"electrons_per_atom": 0.9, "centre_eV": -4.19, "lower_mark_eV": -6.0, "upper_mark_eV": -2.6}, "Te 5s": {"electrons_per_atom": 0.8, "centre_eV": -9.13, "lower_mark_eV": -10.0, "upper_mark_eV": -7.1}, "Te 5p": {"electrons_per_atom": 1.3, "centre_eV": -4.84, "lower_mark_eV": -5.9, "upper_mark_eV": -2.7}, "O 2p": {"electrons_per_atom": 5.1, "centre_eV": -2.03, "lower_mark_eV": -5.7, "upper_mark_eV": -0.2}}, "shares_within_0.3_eV_of_the_valence_band_top_percent": {"O 2p": 96, "Ba 5d": 1, "the rest": 3}, "shares_within_0.3_eV_of_the_conduction_band_bottom_percent": {"O 2p": 38, "Te 5s": 28, "Ba 5d": 1, "the rest": 33}, "shares_of_the_highest_filled_state_percent": {"O 2p": 96, "the rest": 3}, "shares_of_the_lowest_empty_state_percent": {"O 2p": 34, "Te 5s": 26, "the rest": 40}}, "ground_state": {"method": "r²SCAN", "program": "our DFT code", "energy_above_hull_meV_per_atom": 18, "magnetic_order": "none"}, "notes_on_the_results": {"notes": ["The highest energy at which Ba 5p holds most of the states is −9.33 eV, with no empty range between that and the next filled states."]}, "run_times": {"this_property": ["Our DFT code, r²SCAN single point with density of states, 2 runs (9 atoms, 180 k-points, 1,690-point k-mesh for the density of states): 12 to 13 s each on 16 vCPUs (AMD EPYC).", "Of these, the runs added for the analysis of the shells (methods run: r²SCAN) used 3.5 vCPU-minutes.", "Of these, the runs added for the analysis of the band edges (methods run: r²SCAN) used 3.2 vCPU-minutes.", "A calculation may also rest on runs that weren't added for it."]}}